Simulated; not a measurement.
{"formula": "HfZrPdAg", "space_group": "P4mm", "property": "Bader charges", "method": {"name": "r²SCAN, with Bader's analysis of the density", "program": "our DFT code", "known_error": "In our tests on over 100 crystals, our DFT code's and VASP's mean charges of an element differed by 0.01 e in the median, and by about 0.3 e at most, in perchlorates, where our DFT code's match a calculation with all the electrons."}, "notes": ["A Bader charge is not an oxidation state: in a salt it's usually smaller, and in an alloy it also counts how the atoms share the space.", "Our own script averages the atoms' charges, and gives any maximum of the density on a bond between two like atoms of a non-metal or metalloid to those atoms.", "Electrons between the atoms, as in an electride, count as an atom's unless the density has a maximum there.", "The values leave out spin–orbit coupling."], "structure": {"cell": {"a": 3.393, "c": 6.606}, "sites": [["Hf", "1a", 0, 0, 0], ["Zr", "1b", 0.5, 0.5, 0.2972], ["Pd", "1b", 0.5, 0.5, 0.7874], ["Ag", "1a", 0, 0, 0.5495]], "relaxed_in": "r²SCAN", "starting_structure": "a calculated one from the Alexandria database"}, "values": {"mean_charges_e": {"Hf": 1.02, "Zr": 0.82, "Pd": -1.05, "Ag": -0.66}, "mean_basin_volumes_Å3": {"Hf": 16.8, "Zr": 18.1, "Pd": 20.4, "Ag": 20.1}, "electrons_outside_the_atoms_per_formula_unit": 0.12}, "ground_state": {"method": "r²SCAN", "program": "our DFT code", "energy_above_hull_meV_per_atom": 0, "magnetic_order": "none"}, "notes_on_the_results": {"notes": ["The density has maxima away from the nuclei, whose 0.12 electrons per formula unit belong to no atom."]}, "run_times": {"this_property": ["Our DFT code, r²SCAN single point with Bader charges (4 atoms, 2,744 k-points): 50 s on 4 vCPUs (AMD EPYC)."]}}